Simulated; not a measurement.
{"material": "monolayer MoTe₂ on ZrTe₂", "family": "contacts to monolayer semiconductors", "design": {"channel": "MoTe2", "contact": "ZrTe2", "face": null}, "system": "monolayer MoTe₂ on ZrTe₂", "channel": "MoTe₂", "contact": "ZrTe₂", "contact_structure": "1T", "contact_face": "(0001)", "method": "One unstrained sheet on a slab of the contact, relaxed in r²SCAN+rVV10 by our DFT code, with 0.1 eV of Gaussian smearing, from a structure that the learned potential PET-MAD had chosen and relaxed. The free sheet's HSE06 band edges, with spin–orbit shifts from r²SCAN in VASP, are placed by the electrostatic potential at the sheet's innermost atoms. The values are the cells' weighted mean.", "check_against_measurements": {"summary": "Against published spectra of 18 monolayers on clean conductors (such as those of Bruix et al.), hole barriers were 0.20 eV off (root mean square, and 0.64 at worst), and the change from one channel to another 0.13 eV off, while three monolayer transistors' electron barriers (Xing et al. and Liu et al.) were 0.16 to 0.63 eV under the calculated ones. The change from one contact to another is much less sure: in those spectra it was 0.23 eV off, no better than predicting no change (0.20), and in devices, mostly of thicker flakes that were calculated as one sheet, it was 0.34 eV off against 0.42, a gain that rests on one laboratory's series, with only 5 of 14 large calculated changes measured at half their size or more. One more measured contact gave no result, as its relaxation didn't settle. A later comparison, with one spectrum each of MoSSe, WSSe, PtTe₂, phosphorene, arsenene and PbI₂ (such as that of Sakano et al.), was worse: their hole barriers were 0.38 eV off (0.73 for phosphorene), and a change of channel 0.41 eV, against 0.73 for predicting none. Beyond those, only the dichalcogenides of Mo and W, PtSe₂, InSe and GaSe were compared. The other properties, the metallic compounds and most of the other contacts weren't.", "properties": {"electron barrier": {"bar": "missed, with an error of 0.23 eV in a change of contact in spectra, against 0.20 for predicting no change, though it met the bar in devices and, over all the spectra, for a change of channel", "least_change_taken_as_resolved": "0.45 eV"}, "hole barrier": {"bar": "missed, with an error of 0.23 eV in a change of contact in spectra, against 0.20 for predicting no change, though it met the bar in devices and, over all the spectra, for a change of channel", "least_change_taken_as_resolved": "0.45 eV"}}, "failed": {"a barrier's change between two contacts, against spectra": "an error in a change of 0.23 eV, against a bar of 0.40 and 0.20 for predicting no change, though it beat that against devices"}}, "limits": "This is an ideal, clean and static contact to an undoped sheet, unlike a metal that is evaporated straight onto one. The free sheet's edges are moved rigidly, which leaves out the contact's screening of the gap and the mixing of their states. Barriers read from transistors can be far lower. Only pure Fe, Co and Ni have spin, and no charge density wave is looked for, though a contact's free top layer can relax into one. The sheet can shift one thin slab's work function by up to about 0.3 eV.", "definitions": "The electron barrier is the sheet's conduction edge less the Fermi level, and the hole barrier the Fermi level less its valence edge. The spacing is between the two facing planes of atoms. The work of separation parts the two without letting either relax.", "free_sheet": {"structure": "2H", "lattice_A": [3.539, 3.539], "ionisation_energy_eV": 5.079, "electron_affinity_eV": 3.703}, "values": {"electron_barrier_eV": 1.166, "hole_barrier_eV": 0.21, "work_function_of_slab_underside_eV": 5.039, "vacuum_level_change_on_adding_sheet_eV": -0.167, "rigid_work_of_separation_J_per_m2": 0.271, "spacing_between_outer_planes_A": 3.728}, "cells": [{"contact_thickness": "2 layers", "contact_strains": [0.0054, 0.0054], "area_A2": 97.61, "weight": 0.751, "values": {"electron_barrier_eV": 1.176, "hole_barrier_eV": 0.199, "work_function_of_slab_underside_eV": 5.051, "vacuum_level_change_on_adding_sheet_eV": -0.168, "rigid_work_of_separation_J_per_m2": 0.268, "spacing_between_outer_planes_A": 3.731}, "largest_force_eV_per_A": 0.005, "structure_from_learned_potential": {"cell_A": [[10.616, 0.0, 0.0], [-5.308, 9.194, 0.0], [0.0, 0.0, 31.725]], "symbols": ["Mo", "Te", "Te", "Mo", "Te", "Te", "Mo", "Te", "Te", "Mo", "Te", "Te", "Mo", "Te", "Te", "Mo", "Te", "Te", "Mo", "Te", "Te", "Mo", "Te", "Te", "Mo", "Te", "Te", "Te", "Te", "Te", "Te", "Te", "Te", "Te", "Zr", "Zr", "Zr", "Zr", "Zr", "Zr", "Zr", "Te", "Te", "Te", "Te", "Te", "Te", "Te", "Te", "Te", "Te", "Te", "Te", "Te", "Te", "Zr", "Zr", "Zr", "Zr", "Zr", "Zr", "Zr", "Te", "Te", "Te", "Te", "Te", "Te", "Te"], "positions_A": [[5.35, 2.461, 22.934], [5.354, 4.507, 24.72], [5.358, 4.498, 21.13], [3.586, 5.533, 22.924], [3.58, 7.572, 24.716], [3.581, 7.572, 21.112], [1.806, 8.587, 22.921], [1.812, 10.628, 24.719], [1.804, 10.625, 21.124], [8.882, 2.466, 22.921], [8.888, 4.506, 24.713], [8.888, 4.506, 21.112], [7.12, 5.531, 22.92], [7.111, 7.571, 24.716], [7.11, 7.578, 21.12], [5.342, 8.6, 22.921], [5.343, 10.638, 24.718], [5.348, 10.648, 21.123], [12.42, 2.472, 22.932], [12.428, 4.514, 24.719], [12.439, 4.514, 21.127], [10.654, 5.529, 22.918], [10.654, 7.567, 24.716], [10.647, 7.571, 21.121], [8.88, 8.591, 22.928], [8.883, 10.635, 24.725], [8.883, 10.64, 21.148], [0.007, 0.009, 17.427], [3.798, 1.328, 17.393], [0.749, 3.947, 17.415], [-2.265, 6.58, 17.422], [7.583, 2.657, 17.419], [4.541, 5.27, 17.418], [1.519, 7.899, 17.429], [1.519, 1.753, 15.653], [5.313, 3.075, 15.65], [2.277, 5.696, 15.662], [-0.748, 8.321, 15.653], [-1.513, 4.383, 15.649], [6.072, 7.011, 15.664], [8.348, 0.444, 15.67], [-0.759, 2.198, 13.903], [3.031, 3.521, 13.902], [0.006, 6.145, 13.9], [-3.032, 8.766, 13.904], [6.825, 4.836, 13.9], [3.793, 7.461, 13.912], [6.078, 0.891, 13.905], [0.0, 0.0, 10.516], [3.792, 1.313, 10.516], [0.758, 3.94, 10.516], [-2.275, 6.567, 10.516], [7.583, 2.627, 10.516], [4.55, 5.254, 10.516], [1.517, 7.881, 10.516], [1.517, 1.751, 8.759], [5.308, 3.065, 8.759], [2.275, 5.692, 8.759], [-0.758, 8.318, 8.759], [-1.517, 4.378, 8.759], [6.066, 7.005, 8.759], [8.341, 0.438, 8.759], [-0.758, 2.189, 7.0], [3.033, 3.502, 7.0], [0.0, 6.129, 7.0], [-3.033, 8.756, 7.0], [6.825, 4.816, 7.0], [3.792, 7.443, 7.0], [6.066, 0.876, 7.0]]}, "structure_after_dft": {"cell_A": [[10.616, 0.0, 0.0], [-5.308, 9.194, 0.0], [0.0, 0.0, 31.725]], "symbols": ["Mo", "Te", "Te", "Mo", "Te", "Te", "Mo", "Te", "Te", "Mo", "Te", "Te", "Mo", "Te", "Te", "Mo", "Te", "Te", "Mo", "Te", "Te", "Mo", "Te", "Te", "Mo", "Te", "Te", "Te", "Te", "Te", "Te", "Te", "Te", "Te", "Zr", "Zr", "Zr", "Zr", "Zr", "Zr", "Zr", "Te", "Te", "Te", "Te", "Te", "Te", "Te", "Te", "Te", "Te", "Te", "Te", "Te", "Te", "Zr", "Zr", "Zr", "Zr", "Zr", "Zr", "Zr", "Te", "Te", "Te", "Te", "Te", "Te", "Te"], "positions_A": [[5.351, 2.458, 22.898], [5.358, 4.508, 24.683], [5.361, 4.495, 21.098], [3.591, 5.531, 22.886], [3.581, 7.573, 24.677], [3.582, 7.57, 21.078], [1.806, 8.581, 22.882], [1.812, 10.624, 24.682], [1.799, 10.622, 21.093], [8.879, 2.464, 22.882], [8.888, 4.506, 24.676], [8.888, 4.505, 21.08], [7.123, 5.532, 22.882], [7.109, 7.573, 24.68], [7.111, 7.58, 21.086], [5.344, 8.601, 22.881], [5.34, 10.641, 24.68], [5.346, 10.651, 21.089], [12.42, 2.473, 22.896], [12.431, 4.517, 24.682], [12.441, 4.513, 21.095], [10.657, 5.526, 22.882], [10.654, 7.566, 24.68], [10.644, 7.568, 21.088], [8.88, 8.59, 22.892], [8.882, 10.635, 24.689], [8.881, 10.64, 21.119], [0.005, -0.006, 17.372], [3.799, 1.315, 17.339], [0.744, 3.94, 17.357], [-2.266, 6.566, 17.363], [7.59, 2.648, 17.362], [4.54, 5.267, 17.362], [1.522, 7.888, 17.372], [1.514, 1.754, 15.603], [5.311, 3.075, 15.602], [2.273, 5.696, 15.602], [-0.752, 8.319, 15.597], [-1.517, 4.384, 15.582], [6.07, 7.01, 15.602], [8.343, 0.444, 15.61], [-0.757, 2.187, 13.836], [3.032, 3.509, 13.842], [0.005, 6.137, 13.83], [-3.033, 8.758, 13.84], [6.821, 4.823, 13.832], [3.791, 7.45, 13.844], [6.074, 0.882, 13.842], [0.0, 0.0, 10.625], [3.792, 1.313, 10.625], [0.758, 3.94, 10.625], [-2.275, 6.567, 10.625], [7.583, 2.627, 10.625], [4.55, 5.254, 10.625], [1.517, 7.881, 10.625], [1.517, 1.751, 8.867], [5.308, 3.065, 8.867], [2.275, 5.692, 8.867], [-0.758, 8.318, 8.867], [-1.517, 4.378, 8.867], [6.066, 7.005, 8.867], [8.341, 0.438, 8.867], [-0.758, 2.189, 7.102], [3.033, 3.502, 7.102], [0.0, 6.129, 7.102], [-3.033, 8.756, 7.102], [6.825, 4.816, 7.102], [3.792, 7.443, 7.102], [6.066, 0.876, 7.102]]}}, {"contact_thickness": "2 layers", "contact_strains": [-0.0163, -0.0163], "area_A2": 173.52, "weight": 0.249, "values": {"electron_barrier_eV": 1.133, "hole_barrier_eV": 0.243, "work_function_of_slab_underside_eV": 5.002, "vacuum_level_change_on_adding_sheet_eV": -0.163, "rigid_work_of_separation_J_per_m2": 0.278, "spacing_between_outer_planes_A": 3.72}, "largest_force_eV_per_A": 0.006, "structure_from_learned_potential": {"cell_A": [[14.155, 0.0, 0.0], [-7.078, 12.259, 0.0], [0.0, 0.0, 31.942]], "symbols": ["Mo", "Te", "Te", "Mo", "Te", "Te", "Mo", "Te", "Te", "Mo", "Te", "Te", "Mo", "Te", "Te", "Mo", "Te", "Te", "Mo", "Te", "Te", "Mo", "Te", "Te", "Mo", "Te", "Te", "Mo", "Te", "Te", "Mo", "Te", "Te", "Mo", "Te", "Te", "Mo", "Te", "Te", "Mo", "Te", "Te", "Mo", "Te", "Te", "Mo", "Te", "Te", "Te", "Te", "Te", "Te", "Te", "Te", "Te", "Te", "Te", "Te", "Te", "Te", "Te", "Zr", "Zr", "Zr", "Zr", "Zr", "Zr", "Zr", "Zr", "Zr", "Zr", "Zr", "Zr", "Zr", "Te", "Te", "Te", "Te", "Te", "Te", "Te", "Te", "Te", "Te", "Te", "Te", "Te", "Te", "Te", "Te", "Te", "Te", "Te", "Te", "Te", "Te", "Te", "Te", "Te", "Te", "Zr", "Zr", "Zr", "Zr", "Zr", "Zr", "Zr", "Zr", "Zr", "Zr", "Zr", "Zr", "Zr", "Te", "Te", "Te", "Te", "Te", "Te", "Te", "Te", "Te", "Te", "Te", "Te", "Te"], "positions_A": [[1.076, 11.47, 23.149], [1.088, 13.524, 24.925], [1.082, 13.499, 21.339], [-0.684, 14.543, 23.129], [-0.688, 16.594, 24.901], [-0.681, 16.572, 21.302], [-2.46, 17.603, 23.098], [-2.459, 19.64, 24.896], [-2.474, 19.644, 21.295], [-4.24, 20.659, 23.117], [-4.222, 22.698, 24.92], [-4.25, 22.701, 21.331], [4.61, 11.47, 23.109], [4.624, 13.516, 24.896], [4.612, 13.504, 21.298], [2.852, 14.537, 23.111], [2.846, 16.585, 24.895], [2.847, 16.577, 21.3], [1.078, 17.61, 23.099], [1.066, 19.647, 24.896], [1.078, 19.658, 21.295], [-0.7, 20.669, 23.097], [-0.695, 22.707, 24.896], [-0.698, 22.715, 21.301], [8.148, 11.484, 23.108], [8.148, 13.525, 24.895], [8.165, 13.523, 21.297], [6.382, 14.54, 23.091], [6.38, 16.577, 24.888], [6.377, 16.587, 21.29], [4.61, 17.608, 23.1], [4.599, 19.64, 24.912], [4.605, 19.667, 21.32], [2.835, 20.679, 23.116], [2.829, 22.716, 24.918], [2.854, 22.732, 21.329], [11.69, 11.484, 23.146], [11.691, 13.533, 24.924], [11.712, 13.518, 21.336], [9.925, 14.545, 23.109], [9.923, 16.587, 24.894], [9.926, 16.583, 21.299], [8.147, 17.602, 23.1], [8.151, 19.632, 24.912], [8.132, 19.654, 21.321], [6.373, 20.669, 23.137], [6.38, 22.707, 24.942], [6.38, 22.718, 21.361], [-0.002, 0.003, 17.613], [3.802, 0.931, 17.598], [1.093, 3.772, 17.614], [-1.609, 6.604, 17.604], [-4.342, 9.42, 17.605], [7.61, 1.894, 17.598], [4.893, 4.718, 17.623], [2.192, 7.56, 17.608], [-0.535, 10.379, 17.578], [11.436, 2.842, 17.611], [8.716, 5.659, 17.624], [5.997, 8.497, 17.626], [3.268, 11.341, 17.6], [1.633, 1.56, 15.803], [5.438, 2.509, 15.805], [2.731, 5.339, 15.812], [0.018, 8.167, 15.793], [-2.719, 10.987, 15.79], [9.256, 3.457, 15.808], [6.538, 6.28, 15.824], [3.825, 9.118, 15.81], [1.094, 11.948, 15.789], [-1.079, 4.395, 15.804], [-3.8, 7.215, 15.809], [7.63, 10.046, 15.813], [11.982, 0.63, 15.802], [-0.54, 2.206, 14.002], [3.265, 3.151, 14.007], [0.557, 5.973, 14.003], [-2.172, 8.794, 14.0], [-4.902, 11.628, 14.003], [7.075, 4.098, 14.014], [4.367, 6.922, 14.017], [1.65, 9.751, 13.999], [5.987, 0.324, 13.997], [10.892, 5.03, 14.007], [8.17, 7.854, 14.017], [5.456, 10.692, 14.01], [9.805, 1.272, 14.0], [0.0, 0.0, 10.605], [3.811, 0.943, 10.605], [1.089, 3.772, 10.605], [-1.633, 6.601, 10.605], [-4.355, 9.43, 10.605], [7.622, 1.886, 10.605], [4.9, 4.715, 10.605], [2.178, 7.544, 10.605], [-0.544, 10.373, 10.605], [11.433, 2.829, 10.605], [8.711, 5.658, 10.605], [5.989, 8.487, 10.605], [3.267, 11.316, 10.605], [1.633, 1.572, 8.804], [5.444, 2.515, 8.804], [2.722, 5.344, 8.804], [0.0, 8.172, 8.804], [-2.722, 11.001, 8.804], [9.255, 3.458, 8.804], [6.533, 6.286, 8.804], [3.811, 9.116, 8.804], [1.089, 11.944, 8.804], [-1.089, 4.401, 8.804], [-3.811, 7.23, 8.804], [7.622, 10.058, 8.804], [11.977, 0.629, 8.804], [-0.544, 2.2, 7.0], [3.267, 3.143, 7.0], [0.544, 5.972, 7.0], [-2.178, 8.801, 7.0], [-4.9, 11.63, 7.0], [7.078, 4.086, 7.0], [4.355, 6.915, 7.0], [1.633, 9.744, 7.0], [5.989, 0.314, 7.0], [10.889, 5.029, 7.0], [8.166, 7.858, 7.0], [5.444, 10.687, 7.0], [9.8, 1.257, 7.0]]}, "structure_after_dft": {"cell_A": [[14.155, 0.0, 0.0], [-7.078, 12.259, 0.0], [0.0, 0.0, 31.942]], "symbols": ["Mo", "Te", "Te", "Mo", "Te", "Te", "Mo", "Te", "Te", "Mo", "Te", "Te", "Mo", "Te", "Te", "Mo", "Te", "Te", "Mo", "Te", "Te", "Mo", "Te", "Te", "Mo", "Te", "Te", "Mo", "Te", "Te", "Mo", "Te", "Te", "Mo", "Te", "Te", "Mo", "Te", "Te", "Mo", "Te", "Te", "Mo", "Te", "Te", "Mo", "Te", "Te", "Te", "Te", "Te", "Te", "Te", "Te", "Te", "Te", "Te", "Te", "Te", "Te", "Te", "Zr", "Zr", "Zr", "Zr", "Zr", "Zr", "Zr", "Zr", "Zr", "Zr", "Zr", "Zr", "Zr", "Te", "Te", "Te", "Te", "Te", "Te", "Te", "Te", "Te", "Te", "Te", "Te", "Te", "Te", "Te", "Te", "Te", "Te", "Te", "Te", "Te", "Te", "Te", "Te", "Te", "Te", "Zr", "Zr", "Zr", "Zr", "Zr", "Zr", "Zr", "Zr", "Zr", "Zr", "Zr", "Zr", "Zr", "Te", "Te", "Te", "Te", "Te", "Te", "Te", "Te", "Te", "Te", "Te", "Te", "Te"], "positions_A": [[1.077, 11.466, 23.089], [1.092, 13.523, 24.867], [1.087, 13.496, 21.285], [-0.676, 14.542, 23.07], [-0.683, 16.596, 24.843], [-0.676, 16.572, 21.25], [-2.457, 17.598, 23.04], [-2.46, 19.636, 24.838], [-2.477, 19.639, 21.242], [-4.242, 20.651, 23.059], [-4.223, 22.693, 24.862], [-4.253, 22.693, 21.278], [4.608, 11.465, 23.051], [4.623, 13.513, 24.842], [4.612, 13.504, 21.25], [2.855, 14.538, 23.055], [2.846, 16.588, 24.84], [2.851, 16.578, 21.246], [1.083, 17.611, 23.039], [1.064, 19.651, 24.837], [1.076, 19.661, 21.241], [-0.703, 20.668, 23.036], [-0.698, 22.706, 24.839], [-0.702, 22.715, 21.244], [8.143, 11.485, 23.05], [8.149, 13.527, 24.841], [8.162, 13.527, 21.248], [6.382, 14.54, 23.039], [6.378, 16.58, 24.837], [6.375, 16.586, 21.243], [4.61, 17.61, 23.046], [4.593, 19.645, 24.855], [4.602, 19.669, 21.268], [2.832, 20.684, 23.056], [2.826, 22.722, 24.859], [2.851, 22.739, 21.274], [11.69, 11.486, 23.087], [11.696, 13.537, 24.865], [11.715, 13.52, 21.283], [9.929, 14.544, 23.053], [9.926, 16.587, 24.84], [9.925, 16.58, 21.246], [8.148, 17.597, 23.046], [8.147, 19.63, 24.856], [8.126, 19.647, 21.27], [6.371, 20.668, 23.08], [6.378, 22.709, 24.882], [6.377, 22.717, 21.308], [-0.002, 0.003, 17.543], [3.793, 0.934, 17.528], [1.087, 3.767, 17.54], [-1.614, 6.588, 17.535], [-4.348, 9.412, 17.541], [7.609, 1.897, 17.531], [4.887, 4.716, 17.556], [2.193, 7.551, 17.542], [-0.536, 10.372, 17.515], [11.437, 2.838, 17.539], [8.714, 5.653, 17.559], [5.997, 8.493, 17.564], [3.275, 11.34, 17.534], [1.628, 1.569, 15.73], [5.434, 2.517, 15.743], [2.724, 5.344, 15.743], [0.012, 8.17, 15.735], [-2.724, 10.994, 15.736], [9.254, 3.464, 15.742], [6.533, 6.288, 15.763], [3.821, 9.124, 15.75], [1.091, 11.954, 15.735], [-1.082, 4.399, 15.728], [-3.804, 7.221, 15.747], [7.624, 10.056, 15.75], [11.98, 0.638, 15.732], [-0.543, 2.201, 13.928], [3.264, 3.148, 13.94], [0.553, 5.972, 13.936], [-2.175, 8.792, 13.942], [-4.903, 11.622, 13.94], [7.071, 4.095, 13.952], [4.364, 6.92, 13.955], [1.646, 9.748, 13.943], [5.984, 0.318, 13.941], [10.887, 5.028, 13.939], [8.166, 7.852, 13.956], [5.453, 10.687, 13.946], [9.8, 1.266, 13.937], [0.0, 0.0, 10.733], [3.811, 0.943, 10.733], [1.089, 3.772, 10.733], [-1.633, 6.601, 10.733], [-4.355, 9.43, 10.733], [7.622, 1.886, 10.733], [4.9, 4.715, 10.733], [2.178, 7.544, 10.733], [-0.544, 10.373, 10.733], [11.433, 2.829, 10.733], [8.711, 5.658, 10.733], [5.989, 8.487, 10.733], [3.267, 11.316, 10.733], [1.633, 1.572, 8.939], [5.444, 2.515, 8.939], [2.722, 5.344, 8.939], [0.0, 8.172, 8.939], [-2.722, 11.001, 8.939], [9.255, 3.458, 8.939], [6.533, 6.286, 8.939], [3.811, 9.116, 8.939], [1.089, 11.944, 8.939], [-1.089, 4.401, 8.939], [-3.811, 7.23, 8.939], [7.622, 10.058, 8.939], [11.977, 0.629, 8.939], [-0.544, 2.2, 7.135], [3.267, 3.143, 7.135], [0.544, 5.972, 7.135], [-2.178, 8.801, 7.135], [-4.9, 11.63, 7.135], [7.078, 4.086, 7.135], [4.355, 6.915, 7.135], [1.633, 9.744, 7.135], [5.989, 0.314, 7.135], [10.889, 5.029, 7.135], [8.166, 7.858, 7.135], [5.444, 10.687, 7.135], [9.8, 1.257, 7.135]]}}], "run_times": ["starting structure from the learned potential PET-MAD, 2 runs (69 to 126 atoms): 26 to 42 s each on 16 vCPUs (AMD EPYC).", "r²SCAN+rVV10 relaxation in our DFT code (69 atoms): 557 s on 16 vCPUs (AMD EPYC).", "r²SCAN+rVV10 single point in our DFT code, 2 runs (69 to 126 atoms): 97 to 357 s each on 60 vCPUs (AMD EPYC).", "r²SCAN+rVV10 single points on the whole and its two parts in our DFT code (69 atoms): 337 s on 16 vCPUs (AMD EPYC).", "r²SCAN+rVV10 relaxation in our DFT code (126 atoms): 980 s on 60 vCPUs (AMD EPYC).", "r²SCAN+rVV10 single points on the whole and its two parts in our DFT code (126 atoms): 176 s on 60 vCPUs (AMD EPYC)."]}